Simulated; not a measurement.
{"formula": "AuSnAs2", "space_group": "C2/m", "property": "Bader charges", "method": {"name": "r²SCAN, with Bader's analysis of the density", "program": "our DFT code", "known_error": "In our tests on over 100 crystals, our DFT code's and VASP's mean charges of an element differed by 0.01 e in the median, and by about 0.3 e at most, in perchlorates, where our DFT code's match a calculation with all the electrons."}, "notes": ["A Bader charge is not an oxidation state: in a salt it's usually smaller, and in an alloy it also counts how the atoms share the space.", "Our own script averages the atoms' charges, and gives any maximum of the density on a bond between two like atoms of a non-metal or metalloid to those atoms.", "Electrons between the atoms, as in an electride, count as an atom's unless the density has a maximum there.", "The values leave out spin–orbit coupling."], "structure": {"cell": {"a": 11.521, "b": 3.659, "c": 4.52, "beta": 108.84}, "sites": [["Au", "2a", 0, 0, 0], ["Sn", "2d", 0, 0.5, 0.5], ["As", "4i", 0.2338, 0, 0.1657]], "relaxed_in": "r²SCAN", "starting_structure": "a calculated one from the Alexandria database"}, "values": {"mean_charges_e": {"Au": -0.56, "Sn": 0.71, "As": -0.08}, "mean_basin_volumes_Å3": {"Au": 23.9, "Sn": 22.1, "As": 22.1}}, "ground_state": {"method": "r²SCAN", "program": "our DFT code", "energy_above_hull_meV_per_atom": 11, "magnetic_order": "none"}, "run_times": {"this_property": ["Our DFT code, r²SCAN single point with Bader charges (4 atoms, 2,700 k-points): 16 s on 16 vCPUs (AMD EPYC)."]}}